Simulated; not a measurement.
{"property": "formation energy and charge levels of a defect in a 2D semiconductor or insulator", "host": "monolayer MoSe₂ (2H)", "formula": "MoSe2", "defect": "an interstitial of N inside the layer", "symbol": "N_i", "series": ["Interstitials in monolayer MoSe₂, with what is put in changing", "Monolayers with N as an interstitial, with the host changing"], "method": "Plane-wave PAW DFT in our DFT code, on a free-standing monolayer that repeats only in its plane, with no symmetry and no vibrations. r²SCAN+rVV10 made 77 rough relaxations in a cell of 48 sites at one k-point, from different sites, remade bonds, random moves and net spins, and from the lowest neutral shapes among 120 relaxations in the learned potential PET-MAD and in another. r²SCAN+rVV10 relaxed the lowest few at each charge in the main cell of 108 sites at Γ, and HSE06, which has no dispersion here, relaxed the lowest few of those, and each charge's shape at the next. r²SCAN+rVV10 also tried HSE06's lowest. rev-vdW-DF2 relaxed only r²SCAN+rVV10's lowest, or failing that HSE06's. Each of these three functionals has its own lattice, which is held. Forces were brought under 0.025 eV/Å. The charges from −2 to +2 were tried. The screened hybrid is a single point on HSE06's structure. It is r²SCAN with a share of exact exchange that follows the sheet's calculated screening, from 6% at short range to 100% at long range. Spin–orbit coupling is only in the values that name it, which are single points with any moment along the normal. Each listed charge's lowest state in the main cell was tested by our DFT code's search for lower electronic states. A charged cell is corrected to a lone defect by our own form of the dielectric-slab correction (after Komsa and others, Phys. Rev. X 4, 031044), with r²SCAN+rVV10's static polarisabilities and the far atoms' potentials.", "lab_check_and_known_error": "This kind missed its lab check for levels, sites and ionisation energies, and passed it for the type of doping. The levels were measured by tunnelling in Mo and W dichalcogenides on substrates, while these sheets are free, and are themselves uncertain by 0.1 to 0.35 eV. With spin–orbit shifts added, HSE06's one-electron levels missed 21 measured depths by 0.30 eV on average (14% of the gap, against a mark of 10%), mostly by being shallower, and ordered 87% of clearly different pairs rightly. Its charge transition levels missed 12 by 0.29 eV (15%), the screened hybrid's by 0.27 (14%), and both ordered only 55% rightly. HSE06 had the measured type of doping in 24 of 26 cases, and the site, shape or spin in 10 of 14, some of them measured on thicker crystals, and two hosts' ionisation energies missed by 3% on average. Before doubtful measurements were set aside those were 25 of 29, 10 of 15 and, for three hosts, 6%. No formation energy was checked against a measurement. In r²SCAN+rVV10, and mostly in Mo and W dichalcogenides, a cell about twice as large moved formation energies and levels by 0.02 eV on average (under 1% of the mean energy or gap), though a shallow carrier's can move by 0.2. In that functional VASP repeated 49 formation energies to 0.02 eV on average (0.7% of their mean size), and 99 levels to under 0.01 eV (0.3% of the gap). In 59 cases from across this kind, a search with three times the starts found an HSE06 state that was over 0.1 eV lower (4% of a typical gap) at 10 of 195 charges, by up to 0.85 eV, though at none in a Mo or W dichalcogenide.", "definitions": "A defect counts as named while its guests stay near their sites and no other atom leaves its own by most of a bond. Other defects of the same atoms, such as swaps, weren't searched in full. Charge transition levels are thermodynamic, between the lowest shapes and spins found at each charge, and include the weakly screened energy of charging a sheet in vacuum. Of the band gaps, only the screened hybrid's and G₀W₀'s have that energy too, so a level just beyond another method's edge (a negative depth) can be inside a free sheet's gap. The screened hybrid's depths can be a few tenths of an eV too large, as its gap is mostly wider than G₀W₀'s and lacks spin–orbit coupling. A substrate or a dielectric would narrow the gap, and make donors and acceptors shallower. A carrier spreads over the cell if its mean weight on the outer half of the atoms is over 60% of that on all. A charge that is only such a carrier isn't counted, and a method that doesn't hold a charge has no value for its levels. A defect that is positive at mid-gap acts as a donor, and one that is negative as an acceptor, while a neutral one may still be a deep trap. There two charges are given where a level lies within 0.1 eV, and a neutral defect's spread carrier counts as given up. The screening length is 2π times the in-plane polarisability. One-electron levels are Kohn–Sham eigenvalues above that method's valence band, aligned by the far atoms with no charge correction. They're among the ten bands on either side of the last filled one, less those that spread over the cell. Without spin or spin–orbit coupling each holds two electrons. HSE06's solid reservoirs have r²SCAN+rVV10's cells, which are scaled to its own minimum unless they hold layers, chains or molecules. In a limit that is rich in one of the host's elements, the monolayer sets the other's, and no further compound is considered. A method in which the monolayer is unstable against its elements has no such limits. Heights count from the bent sheet, and nearest atoms are in Å from the defect's middle, with z along the normal. Moments are Hirshfeld's. A small v is a vacancy.", "notes": ["In HSE06 and r²SCAN+rVV10 neutral N_i is metastable, since the same atoms are lower as another defect, which is described at the end. No barrier between them was calculated, and no other neutral value is of that form.", "N_i(-1) has another spin within 0.05 eV in HSE06, so its spin is undecided.", "At the charge +2, r²SCAN+rVV10 didn't hold a further hole at the defect.", "At the charge -2, r²SCAN+rVV10 didn't hold a further electron at the defect.", "In the screened hybrid the charge -1 is stable over less than 0.15 eV, which is within the method's error."], "host_values": {"lattice_constants_Å": {"HSE06": [3.281], "r²SCAN+rVV10": [3.304], "rev-vdW-DF2": [3.304]}, "bonds_in_HSE06_Å": {"Mo–Se": [2.51]}, "band_gap_eV": {"HSE06": 1.98, "screened hybrid": 2.44, "r²SCAN+rVV10": 1.57, "rev-vdW-DF2": 1.49, "r²SCAN+rVV10 with spin–orbit coupling": 1.46, "G₀W₀ from r²SCAN, on HSE06's structure": 2.18}, "valence_band_from_the_vacuum_eV": {"HSE06": -5.72, "screened hybrid": -5.99, "r²SCAN+rVV10": -5.58, "rev-vdW-DF2": -5.53, "r²SCAN+rVV10 with spin–orbit coupling": -5.48}, "static_screening_length_in_r²SCAN+rVV10_Å": 49.5, "carriers_trapped_by_the_perfect_sheet": {"about": "In the same cells and methods, the sheet with no defect was searched for a pair of holes or of electrons that traps itself, from joined atoms and broken bonds, and in HSE06 for a single carrier, from a few distortions. A positive depth means that they are lower trapped than in the band, and a negative one that the state is metastable. No barrier to trapping was calculated, and none of this was checked against a measurement.", "states": [{"carriers": "an electron", "structure_in_HSE06": "No bond is made or broken. The largest moment is 0.53 μB, on Mo.", "transition": "(0/-1)", "below_the_conduction_band_eV": {"HSE06": -0.29, "screened hybrid": -0.07}}]}, "formation_energy_eV_per_formula_unit": {"HSE06": -2.31, "r²SCAN+rVV10": -2.05, "rev-vdW-DF2": -1.85}}, "formation_energy_when_neutral_eV": {"caution": "Some of these results are doubtful; see the notes after them.", "from N₂ gas": {"HSE06": 3.37, "r²SCAN+rVV10": 2.89, "rev-vdW-DF2": 2.72}, "notes_on_the_results": {"caution": ["At the charge 0 the same atoms were 1.0 eV lower as another defect, in HSE06, which isn't counted."]}}, "energy_released_as_the_free_neutral_atom_joins_the_sheet_eV": {"HSE06": 1.53, "r²SCAN+rVV10": 1.91, "rev-vdW-DF2": 2.44}, "charge_with_the_Fermi_level_at_mid_gap": {"HSE06": "0", "screened hybrid": "0", "r²SCAN+rVV10": "0", "rev-vdW-DF2": "0"}, "charges_stable_within_the_gap": {"HSE06": [1, 0], "screened hybrid": [1, 0, -1]}, "charge_transition_levels": [{"transition": "(+1/0)", "caution": "Some of these results are doubtful; see the notes after them.", "from_the_vacuum_eV": {"HSE06": -5.4, "screened hybrid": -5.45, "r²SCAN+rVV10": -5.44, "rev-vdW-DF2": -5.32, "r²SCAN+rVV10 with spin–orbit coupling": -5.43}, "above_the_valence_band_eV": {"HSE06": 0.32, "screened hybrid": 0.54, "r²SCAN+rVV10": 0.14, "rev-vdW-DF2": 0.22, "r²SCAN+rVV10 with spin–orbit coupling": 0.05}, "below_the_conduction_band_eV": {"HSE06": 1.65, "screened hybrid": 1.9, "r²SCAN+rVV10": 1.43, "rev-vdW-DF2": 1.28, "r²SCAN+rVV10 with spin–orbit coupling": 1.41}, "notes_on_the_results": {"caution": ["At the charge 0 the same atoms were 1.0 eV lower as another defect, in HSE06, which isn't counted."]}}, {"transition": "(0/-1)", "caution": "Some of these results are doubtful; see the notes after them.", "from_the_vacuum_eV": {"HSE06": -3.62, "screened hybrid": -3.69, "r²SCAN+rVV10": -3.78, "rev-vdW-DF2": -3.94, "r²SCAN+rVV10 with spin–orbit coupling": -3.78}, "above_the_valence_band_eV": {"HSE06": 2.1, "screened hybrid": 2.3, "r²SCAN+rVV10": 1.8, "rev-vdW-DF2": 1.59, "r²SCAN+rVV10 with spin–orbit coupling": 1.7}, "below_the_conduction_band_eV": {"HSE06": -0.13, "screened hybrid": 0.14, "r²SCAN+rVV10": -0.23, "rev-vdW-DF2": -0.1, "r²SCAN+rVV10 with spin–orbit coupling": -0.24}, "notes_on_the_results": {"caution": ["In HSE06 the perfect sheet's own level for trapped electrons is deeper than this one or within 0.2 eV of it, so in this step the defect holds them little better, if at all. At the charge 0 the same atoms were 1.0 eV lower as another defect, in HSE06, which isn't counted."]}}], "agreement_of_the_methods": "HSE06, r²SCAN+rVV10 and rev-vdW-DF2 agree on the sign of the formation energy from the elements, and span 0.65 eV, or 19% of the largest. HSE06, screened hybrid, r²SCAN+rVV10 and rev-vdW-DF2 agree on its charge at mid-gap. From the vacuum, the 4 functionals' (+1/0) levels span 0.13 eV, or 7% of HSE06's gap. From the vacuum, the 4 functionals' (0/-1) levels span 0.32 eV, or 16% of HSE06's gap.", "states": [{"charge": 1, "method": "HSE06", "net_spin_μB": 0, "structure": "One N lies in the sheet's middle plane, in a hollow, with 3 Mo at 2.03 Å.", "Bader_charges_e": ["N -0.99"], "one_electron_levels_in_the_gap_eV": {"HSE06": ["1.08: empty, 54% on Se, 36% on N, 10% on Mo", "1.91: empty, 64% on Mo, 34% on Se"], "r²SCAN+rVV10 with spin–orbit coupling": ["0.49 (×2): empty", "1.39 (×2): empty"]}, "charge_correction_eV": 0.74, "nearest_atoms": ["N 0.00 0.00 0.00", "Mo 1.75 -1.01 0.00", "Mo 0.00 2.03 0.00", "Mo -1.75 -1.01 0.00", "Se -1.71 0.99 -1.64", "Se 0.00 -1.97 1.64", "Se 1.71 0.99 -1.65", "Se -1.71 0.99 1.64", "Se 0.00 -1.97 -1.65", "Se 1.71 0.99 1.64", "Mo -3.34 1.93 0.00", "Mo 0.00 -3.85 0.00", "Mo 3.34 1.93 0.00"]}, {"charge": 0, "method": "HSE06", "net_spin_μB": 1, "structure": "One N lies in the sheet's middle plane, in a hollow, with 3 Mo at 2.00 Å.", "largest_moments_μB": ["N 0.55", "Se 0.09", "Se 0.09", "Se 0.09", "Se 0.09", "Se 0.09", "Se 0.09"], "Bader_charges_e": ["N -1.07"], "one_electron_levels_in_the_gap_eV": {"HSE06": ["0.31: up, filled, 61% on Se, 30% on N, 9% on Mo"], "r²SCAN+rVV10 with spin–orbit coupling": ["0.34: filled"]}, "nearest_atoms": ["N 0.00 0.00 0.00", "Mo 0.00 2.00 0.00", "Mo 1.73 -1.00 0.00", "Mo -1.73 -1.00 0.00", "Se -1.73 1.00 1.67", "Se -1.73 1.00 -1.67", "Se 0.00 -2.00 1.67", "Se 0.00 -2.00 -1.67", "Se 1.73 1.00 1.67", "Se 1.73 1.00 -1.67", "Mo -3.34 1.93 0.00", "Mo 3.34 1.93 0.00", "Mo 0.00 -3.85 0.00"]}, {"charge": -1, "method": "HSE06", "net_spin_μB": 0, "structure": "One N lies in the sheet's middle plane, in a hollow, with 3 Mo at 1.94 Å.", "Bader_charges_e": ["N -1.24"], "one_electron_levels_in_the_gap_eV": {"HSE06": ["0.07 (×2): filled, 50% on Mo, 42% on Se, 8% on N", "1.23: filled, 58% on Se, 33% on N, 10% on Mo"], "r²SCAN+rVV10 with spin–orbit coupling": ["0.08 (×2): filled", "1.12 (×2): filled"]}, "charge_correction_eV": 0.74, "nearest_atoms": ["N 0.00 0.00 0.00", "Mo 1.68 -0.97 0.00", "Mo -1.68 -0.97 0.00", "Mo 0.00 1.94 0.00", "Se 1.77 1.02 1.71", "Se 1.77 1.02 -1.71", "Se -1.77 1.02 1.71", "Se -1.77 1.02 -1.71", "Se 0.00 -2.04 1.71", "Se 0.00 -2.04 -1.71", "Mo 3.34 1.93 0.00", "Mo -3.34 1.93 0.00", "Mo 0.00 -3.86 0.00"], "next_states_found": [{"higher_by_eV": {"HSE06": 0.05}, "net_spin_μB": 2, "structure": "One N lies in the sheet's middle plane, in a hollow, with 3 Mo at 2.00 Å."}, {"higher_by_eV": {"HSE06": 0.14}, "net_spin_μB": 0, "structure": "One N lies 1.26 Å from the sheet's middle plane, in a hollow, with 1 Se at 1.81 Å and 2 Mo at 1.99 Å. Of the host's atoms, these have drawn apart: Mo–Se from 2.51 to 3.28 Å (×2)."}]}], "lowest_neutral_shapes_of_the_search": [{"method": "r²SCAN+rVV10, roughly, in the small cell", "above_the_lowest_eV": 0.0, "net_spin_μB": 1, "structure": "One N lies in the sheet's middle plane, in a hollow, with 3 Mo at 2.01 Å."}, {"method": "r²SCAN+rVV10, roughly, in the small cell", "above_the_lowest_eV": 1.05, "net_spin_μB": 1, "structure": "One N lies 1.44 Å from the sheet's middle plane, with 1 Se at 1.76 Å and 2 Mo at 2.11 Å. Of the host's atoms, these have drawn apart: Mo–Se from 2.53 to 3.20 Å (×2)."}], "the_same_neutral_atoms_as_another_defect": {"lower_by_eV": {"HSE06": 0.97, "r²SCAN+rVV10": 0.85}, "method": "HSE06", "net_spin_μB": 1, "structure": "One Se lies 1.24 Å outwards and 0.06 Å sideways from a site of Se, with 1 N at 1.83 Å. From it, that site's other neighbours are 3 Mo at 3.37 and 3.46 (×2) Å. One N lies 0.59 Å inwards from a site of Se, with 1 Se at 1.83 Å and 3 Mo at 2.10 (×2) and 2.13 Å."}, "run_times": ["r²SCAN+rVV10 single point in our DFT code (48 atoms): 16 s on 4 vCPUs (AMD EPYC).", "r²SCAN+rVV10 rough relaxations of the search, up to eight in turn, in our DFT code, 16 runs (49 atoms): 97 to 2,222 s each on 4 vCPUs (AMD EPYC, Intel Xeon).", "relaxations with a learned potential, and not DFT (49 atoms): 15 s on one shared H100.", "relaxations with the learned potential PET-MAD, and not DFT (49 atoms): 295 s on 16 vCPUs (AMD EPYC).", "r²SCAN+rVV10 single point in our DFT code, 5 runs (108 to 109 atoms): 42 to 245 s each on 16 vCPUs (AMD EPYC, Intel Xeon).", "r²SCAN+rVV10 relaxation in our DFT code, 12 runs (109 atoms): 61 to 748 s each on 16 vCPUs (AMD EPYC, Intel Xeon).", "HSE06 single point in our DFT code (108 atoms): 20 s on one H200.", "HSE06 relaxation in our DFT code, 6 runs (109 atoms): 13 to 43 s each on one H200.", "r²SCAN+rVV10 search for a lower electronic state in our DFT code, 4 runs (109 atoms): 198 to 475 s each on 16 vCPUs (AMD EPYC).", "HSE06 search for a lower electronic state in our DFT code, 4 runs (109 atoms): 43 to 113 s each on one H200.", "screened hybrid single point in our DFT code (108 atoms): 43 s on one H200.", "screened hybrid single point with a search for a lower electronic state in our DFT code, 3 runs (109 atoms): 47 to 98 s each on one H200.", "rev-vdW-DF2 single point in our DFT code (108 atoms): 37 s on 16 vCPUs (AMD EPYC).", "rev-vdW-DF2 relaxation with a search for a lower electronic state in our DFT code, 3 runs (109 atoms): 78 to 401 s each on 16 vCPUs (AMD EPYC, Intel Xeon).", "r²SCAN+rVV10 spin–orbit single point in our DFT code (108 atoms): 20 s on one H200.", "r²SCAN+rVV10 spin–orbit single point with a search for a lower electronic state in our DFT code, 2 runs (109 atoms): 20 to 35 s each on one H200.", "r²SCAN+rVV10 spin–orbit single point with a search for a lower electronic state in our DFT code (109 atoms): 25 s on one H100."]}